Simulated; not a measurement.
{"formula": "Ca2Ag4ZnGa3", "space_group": "P-4m2", "property": "Bader charges", "method": {"name": "r²SCAN, with Bader's analysis of the density", "program": "our DFT code", "known_error": "In our tests on over 100 crystals, our DFT code's and VASP's mean charges of an element differed by 0.01 e in the median, and by about 0.3 e at most, in perchlorates, where our DFT code's match a calculation with all the electrons."}, "notes": ["Sites are numbered by element in the order of the structure's list, and are given only where an element's atoms differ by 0.05 e or more.", "A Bader charge is not an oxidation state: in a salt it's usually smaller, and in an alloy it also counts how the atoms share the space.", "Our own script averages the atoms' charges, and gives any maximum of the density on a bond between two like atoms of a non-metal or metalloid to those atoms.", "Electrons between the atoms, as in an electride, count as an atom's unless the density has a maximum there."], "structure": {"cell": {"a": 4.257, "c": 11.266}, "sites": [["Ca", "2g", 0, 0.5, 0.2492], ["Ag", "1a", 0, 0, 0], ["Ag", "1b", 0.5, 0.5, 0], ["Ag", "2g", 0, 0.5, 0.6372], ["Zn", "1c", 0.5, 0.5, 0.5], ["Ga", "1d", 0, 0, 0.5], ["Ga", "2g", 0, 0.5, 0.8627]], "relaxed_in": "r²SCAN", "starting_structure": "a calculated one from the Alexandria database"}, "values": {"mean_charges_e": {"Ca": 1.43, "Ag": -0.66, "Zn": 0.08, "Ga": -0.1}, "charges_of_unlike_sites_e": {"Ag1": -0.49, "Ag2": -0.48, "Ag3": -0.84, "Ga1": 0.0, "Ga2": -0.15}, "mean_basin_volumes_Å3": {"Ca": 14.9, "Ag": 23.9, "Zn": 17.7, "Ga": 20.4}}, "ground_state": {"method": "r²SCAN", "program": "our DFT code", "energy_above_hull_meV_per_atom": 77, "magnetic_order": "none"}, "run_times": {"this_property": ["Our DFT code, r²SCAN single point with Bader charges (10 atoms, 432 k-points): 39 s on 4 vCPUs (AMD EPYC)."]}}